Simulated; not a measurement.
{"formula": "FePt2O6", "space_group": "P-31m", "property": "magnetocrystalline anisotropy and orbital moments", "method": {"name": "r²SCAN with spin–orbit coupling, by second variation with a local stand-in for r²SCAN's exchange–correlation kernel in the spins' response", "program": "dft", "known_error": "On 20 ferromagnetic metals in our tests, given their measured structures and orders, it had the measured easy direction for 15 and the anisotropy constant within a factor of two for 10, but another order can reverse its sign."}, "notes": ["The finest k-mesh has 2,560 points, with 112 empty bands and a smearing of 0.1 eV.", "In the calculated order, spins are opposed in all of the Fe–Fe pairs at 4.25 Å and in none at 5.11 Å. The real crystal's pattern can be another.", "The remaining notes are on the crystal's structure and ground state.", "Without a U, r²SCAN can turn an insulating oxide or halide with moments into a metal.", "r²SCAN can give a metal moments that are too large, or that the real one lacks, and can choose the wrong order."], "caution": "The crystal's structure or ground state is in some doubt; see the notes after the results.", "structure": {"cell": {"a": 5.107, "c": 4.249}, "sites": [["Fe", "1a", 0, 0, 0], ["Pt", "2d", "1/3", "2/3", 0.5], ["O", "6k", 0.34, 0, 0.251]], "relaxed_in": "r²SCAN", "starting_structure": "a calculated one from the Alexandria database"}, "values": {"anisotropy_constant_MJ_per_m3": null}, "ground_state": {"method": "r²SCAN", "program": "dft", "energy_above_hull_meV_per_atom": 101, "magnetic_order": "ferrimagnetic"}, "notes_on_the_results": {"notes": ["None of the figures below is given as a value, since it is an oxide or a halide that comes out as a metal, which is often false and then spoils the anisotropy.", "Spin–orbit coupling is added to the collinear state by second variation. In r²SCAN the spin moments within atomic spheres are Fe ±3.85; Pt 0.14; O 0.20 and 0.00 μB. The net spin moment gives μ₀M = 0.12 T.", "The spins come out lying in the plane at right angles to c. Along c they cost 2.83 meV per magnetic atom more, so K = −4.72 MJ/m³, to within about 0.05 from the k-points and their smearing.", "Orbital moments within atomic spheres, in second variation, with the spins along c and then along [1 −1 0], and positive where parallel to the atom's spin: Fe 0.016 and 0.039; Pt 0.045 and 0.052; O 0.014 and 0.013 μB.", "The remaining notes are on the crystal's structure and ground state.", "The Fe ions lie on a symmetry axis and, by a rough count from the net moment, may have their d level partly filled. Uniform strains that split it led to no clearly lower state, but no run started from a Jahn–Teller distortion that alternates from ion to ion. So r²SCAN could have missed a gap that needs such a distortion, or an order of the orbitals or charges.", "Spin–orbit coupling takes the ground state's density of states at the Fermi level from 0.43 to 0.65 per eV per atom. So large a change may come from a sharp peak, and is then unreliable."]}, "run_times": {"this_property": ["r²SCAN single point with force-theorem magnetic anisotropy, 2 runs (18 atoms, 320 k-points, spin-polarised): 48 s and 2.1 min (2,560-point k-mesh for the non-self-consistent bands) on 16 vCPUs (AMD EPYC).", "pymatgen, Ewald sums of magnetic dipoles: 1 s on 4 vCPUs (AMD EPYC).", "Together these used 46 vCPU-minutes."]}}